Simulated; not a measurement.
{"material": "amorphous Pr₀.₉Hf₀.₁O₁.₅₅ on InGaAs₂", "family": "amorphous insulators on silicon, germanium and other cubic channels", "design": {"channel": "InGaAs2", "host": "Pr", "guest": "Hf", "share": 0.1, "nitrogen": 0}, "what": "one cell of amorphous Pr₀.₉Hf₀.₁O₁.₅₅", "formula": "Hf4Pr34O59", "method": "Quenched from the melt with the learned potential PET-MAD, which also gave the vibrations, and relaxed with its cell in r²SCAN (our DFT code). The gap with vibrations is from one snapshot, so its difference from the gap at rest is noisy. A gap is at Γ. It passes over one filled level for every 20 anions, and up to as many empty ones that are spread over fewer than ten atoms. The optical permittivity is from r²SCAN in VASP.", "check_against_measurements": {"summary": "This method failed its check, against internal photoemission from one group on 12 channels and photoemission from seven groups on silicon. Between channels, a change in the insulator's conduction edge over the channel's valence edge was 0.68 eV off (root mean square), where 0.5 was allowed and predicting no change gives 0.70. A change of insulator was 0.69 eV off for electrons, against 0.64, and 0.87 for holes, against 0.92. Without silica, both were about twice as far off as predicting no change. Against internal photoemission, the conduction edges of insulators other than silica lay 0.5 eV too low on silicon, on average, and 0.5 eV too high on germanium. Barriers for holes were 0.7 eV too high on average, and Al₂O₃'s and HfO₂'s on silicon 0.9 to 2.3 eV too high. Nine of the alloy channels weren't compared, SiGe among them. The channel's gap, which the barrier for electrons subtracts, is unchecked, as are the density, the permittivity and the bonds.", "properties": {}}, "known_limit": "Where our DFT code holds a lanthanide's 4f shell in the core, it uses pslibrary's PAW files with an added f projector. That projector was set by agreement with VASP, so a repeat in VASP isn't wholly independent.", "caveats": ["The learned potential treated Pr as La. DFT has Pr with its 4f shell in the core, so the edges leave out any 4f levels.", "By our own rule, a cell is partly crystallised if its cations' strongest Bragg peak is over half a perfect crystal's. Glassy ones have 0.15 to 0.4 of it, and some lie between.", "The hybrid's gaps of these glasses can miss those of real films by about 2 eV either way. Silica's is 9.9 eV against a measured 8.9 (Afanas'ev and Stesmans, 2000)."], "quench_ps": 13.8, "partly_crystallised": true, "density_g_cm3": 6.264, "optical_permittivity_zz": 3.934, "gap_ev": {"r2scan": 3.308, "hse06": 4.243, "dielectric_dependent_pbe0": 5.013, "dielectric_dependent_pbe0_with_vibrations": 4.829}, "cations": {"Hf": {"anions_around": 5.75, "median_bond_angstrom": 2.11}, "Pr": {"anions_around": 6.176, "median_bond_angstrom": 2.426}}, "largest_force_left_ev_angstrom": 0.046, "structure_from_learned_potential": {"lattice_angstrom": [[12.121, 0.0, 0.0], [0.0, 12.121, 0.0], [0.0, 0.0, 12.121]], "sites_fractional": [["O", 0.4196, 0.2834, 0.3017], ["Pr", 0.1503, 0.0732, 0.4819], ["Hf", 0.0665, 0.7815, 0.8985], ["Hf", 0.4551, 0.6538, 0.2834], ["O", 0.0437, 0.6983, 0.7454], ["O", 0.0255, 0.9459, 0.5901], ["O", 0.2817, 0.1774, 0.5733], ["Pr", 0.0316, 0.5063, 0.76], ["O", 0.1987, 0.381, 0.1066], ["Pr", 0.3538, 0.1074, 0.2269], ["O", 0.1669, 0.177, 0.8541], ["Pr", 0.3757, 0.0509, 0.6973], ["Pr", 0.7752, 0.961, 0.9346], ["O", 0.5566, 0.7854, 0.3561], ["O", 0.5527, 0.1749, 0.5506], ["O", 0.3885, 0.2855, 0.7627], ["O", 0.3125, 0.9237, 0.1246], ["Pr", 0.9986, 0.6054, 0.3962], ["O", 0.849, 0.7424, 0.3258], ["O", 0.7672, 0.8547, 0.5458], ["O", 0.3351, 0.5837, 0.1783], ["Hf", 0.8449, 0.5433, 0.9523], ["O", 0.1851, 0.4356, 0.8801], ["Pr", 0.3302, 0.5699, 0.8087], ["O", 0.9237, 0.8595, 0.8568], ["Pr", 0.2718, 0.595, 0.5072], ["Pr", 0.9185, 0.7553, 0.1443], ["O", 0.6948, 0.1399, 0.996], ["O", 0.2291, 0.6935, 0.9229], ["Pr", 0.3303, 0.321, 0.9528], ["O", 0.017, 0.9089, 0.2738], ["O", 0.2076, 0.4934, 0.6612], ["O", 0.4329, 0.4674, 0.9492], ["O", 0.82, 0.0873, 0.7792], ["Pr", 0.6427, 0.8916, 0.2057], ["Pr", 0.4119, 0.8095, 0.0028], ["Pr", 0.188, 0.8308, 0.25], ["O", 0.3374, 0.7451, 0.3646], ["O", 0.7343, 0.3228, 0.4282], ["Pr", 0.0062, 0.0541, 0.7622], ["O", 0.9897, 0.1336, 0.3764], ["O", 0.2659, 0.9895, 0.3465], ["O", 0.3824, 0.962, 0.8779], ["Pr", 0.4232, 0.9046, 0.438], ["Pr", 0.8413, 0.7564, 0.6975], ["Pr", 0.2734, 0.4106, 0.28], ["Pr", 0.2007, 0.2953, 0.6859], ["O", 0.7696, 0.6496, 0.0529], ["O", 0.0881, 0.8533, 0.0484], ["Pr", 0.9056, 0.2533, 0.5081], ["O", 0.9392, 0.1349, 0.9774], ["O", 0.5811, 0.9203, 0.0268], ["O", 0.1197, 0.719, 0.4729], ["O", 0.1424, 0.9111, 0.8179], ["O", 0.277, 0.946, 0.5737], ["Pr", 0.5483, 0.4007, 0.4048], ["Pr", 0.2095, 0.0128, 0.9841], ["Pr", 0.0697, 0.2702, 0.9981], ["O", 0.8611, 0.6059, 0.536], ["O", 0.8341, 0.5791, 0.7945], ["O", 0.5428, 0.4195, 0.5932], ["O", 0.6603, 0.6547, 0.6341], ["O", 0.0517, 0.1829, 0.6236], ["Pr", 0.5775, 0.5655, 0.0255], ["Pr", 0.7863, 0.2596, 0.8934], ["Pr", 0.5364, 0.765, 0.7159], ["Pr", 0.5213, 0.0852, 0.9554], ["O", 0.3667, 0.1559, 0.0419], ["O", 0.7921, 0.0998, 0.5145], ["O", 0.1466, 0.4762, 0.4049], ["O", 0.5164, 0.0228, 0.2969], ["O", 0.9964, 0.6363, 0.975], ["O", 0.9245, 0.3933, 0.6517], ["O", 0.3488, 0.6986, 0.6615], ["O", 0.7137, 0.4435, 0.9629], ["O", 0.4934, 0.677, 0.8848], ["Pr", 0.169, 0.5704, 0.0648], ["Pr", 0.1636, 0.8129, 0.639], ["Hf", 0.5361, 0.2767, 0.6789], ["Pr", 0.6564, 0.1466, 0.3828], ["O", 0.3949, 0.5197, 0.3869], ["O", 0.5073, 0.9306, 0.6155], ["O", 0.6943, 0.8646, 0.7777], ["O", 0.1312, 0.1242, 0.1244], ["O", 0.8262, 0.9158, 0.1094], ["O", 0.5181, 0.7205, 0.1407], ["Pr", 0.6825, 0.0239, 0.6535], ["Pr", 0.9541, 0.061, 0.1826], ["O", 0.5961, 0.5634, 0.3167], ["Pr", 0.7063, 0.6903, 0.4394], ["O", 0.0769, 0.6562, 0.2153], ["Pr", 0.8917, 0.9408, 0.4311], ["Pr", 0.7442, 0.476, 0.6441], ["O", 0.5504, 0.1218, 0.7696], ["O", 0.7644, 0.019, 0.2995], ["O", 0.9405, 0.4036, 0.9362], ["O", 0.6837, 0.3139, 0.7377]]}, "structure_after_r2scan": {"lattice_angstrom": [[11.901, -0.406, -0.157], [-0.406, 11.79, -0.253], [-0.157, -0.253, 12.206]], "sites_fractional": [["O", 0.3343, 0.2333, 0.3576], ["Pr", 0.2246, 0.1075, 0.4783], ["Hf", 0.0732, 0.7765, 0.8872], ["Hf", 0.4412, 0.6604, 0.2768], ["O", 0.0441, 0.691, 0.7359], ["O", 0.9942, 0.8985, 0.601], ["O", 0.3414, 0.1776, 0.6348], ["Pr", 0.0249, 0.4991, 0.7582], ["O", 0.1674, 0.3884, 0.1057], ["Pr", 0.3816, 0.0922, 0.2256], ["O", 0.1834, 0.182, 0.8717], ["Pr", 0.3707, 0.0136, 0.7342], ["Pr", 0.8007, 0.9737, 0.9319], ["O", 0.5542, 0.7916, 0.3474], ["O", 0.5653, 0.1572, 0.5493], ["O", 0.3996, 0.3486, 0.8023], ["O", 0.3007, 0.9318, 0.1339], ["Pr", 0.9923, 0.5811, 0.3842], ["O", 0.8144, 0.7742, 0.3037], ["O", 0.7433, 0.8644, 0.5329], ["O", 0.311, 0.6939, 0.1655], ["Hf", 0.8354, 0.5436, 0.9322], ["O", 0.1689, 0.4249, 0.8782], ["Pr", 0.3267, 0.5646, 0.8144], ["O", 0.9367, 0.8623, 0.8406], ["Pr", 0.2863, 0.5638, 0.507], ["Pr", 0.9226, 0.7559, 0.1383], ["O", 0.7282, 0.1518, 0.975], ["O", 0.2311, 0.6994, 0.9156], ["Pr", 0.3305, 0.3285, 0.9878], ["O", 0.0272, 0.9029, 0.2824], ["O", 0.1953, 0.4787, 0.6575], ["O", 0.3793, 0.5125, 0.0085], ["O", 0.8392, 0.0993, 0.7717], ["Pr", 0.6656, 0.8978, 0.2108], ["Pr", 0.4069, 0.8108, 0.0221], ["Pr", 0.2017, 0.8167, 0.2696], ["O", 0.3478, 0.7349, 0.3943], ["O", 0.6929, 0.361, 0.4277], ["Pr", 0.019, 0.0359, 0.7503], ["O", 0.0673, 0.1633, 0.364], ["O", 0.2969, 0.9791, 0.3577], ["O", 0.3772, 0.9838, 0.9206], ["Pr", 0.4476, 0.911, 0.4527], ["Pr", 0.8484, 0.7591, 0.6799], ["Pr", 0.1826, 0.3212, 0.2812], ["Pr", 0.2214, 0.2977, 0.7204], ["O", 0.771, 0.653, 0.037], ["O", 0.0807, 0.8503, 0.0419], ["Pr", 0.9665, 0.257, 0.5063], ["O", 0.9881, 0.082, 0.9809], ["O", 0.579, 0.9395, 0.0469], ["O", 0.1362, 0.6764, 0.469], ["O", 0.1631, 0.9105, 0.8093], ["O", 0.2727, 0.9492, 0.574], ["Pr", 0.4897, 0.3826, 0.3869], ["Pr", 0.193, 0.0162, 0.9963], ["Pr", 0.0532, 0.2732, 0.9822], ["O", 0.8621, 0.6203, 0.5141], ["O", 0.8271, 0.578, 0.7772], ["O", 0.4502, 0.3986, 0.5643], ["O", 0.6526, 0.6392, 0.6091], ["O", 0.0897, 0.1711, 0.617], ["Pr", 0.5758, 0.5739, 0.017], ["Pr", 0.7627, 0.275, 0.8416], ["Pr", 0.5483, 0.7479, 0.7143], ["Pr", 0.5401, 0.1071, 0.9736], ["O", 0.4441, 0.2226, 0.0915], ["O", 0.8202, 0.1108, 0.5195], ["O", 0.0634, 0.4095, 0.405], ["O", 0.5459, 0.0345, 0.3107], ["O", 0.9987, 0.6281, 0.9609], ["O", 0.9102, 0.3789, 0.6458], ["O", 0.3476, 0.6866, 0.66], ["O", 0.6978, 0.4397, 0.9473], ["O", 0.4954, 0.6776, 0.8821], ["Pr", 0.1747, 0.5785, 0.0654], ["Pr", 0.1627, 0.7961, 0.622], ["Hf", 0.4995, 0.2696, 0.6663], ["Pr", 0.6849, 0.1642, 0.3978], ["O", 0.338, 0.4933, 0.3311], ["O", 0.5047, 0.9174, 0.6396], ["O", 0.7056, 0.869, 0.7731], ["O", 0.1672, 0.1601, 0.1364], ["O", 0.8363, 0.9199, 0.1068], ["O", 0.5333, 0.7168, 0.142], ["Pr", 0.6876, 0.0253, 0.6509], ["Pr", 0.9777, 0.055, 0.1901], ["O", 0.5609, 0.5566, 0.3231], ["Pr", 0.6935, 0.6867, 0.4242], ["O", 0.0631, 0.6454, 0.2165], ["Pr", 0.8929, 0.936, 0.4313], ["Pr", 0.7431, 0.466, 0.5981], ["O", 0.5413, 0.1392, 0.7797], ["O", 0.8085, 0.0517, 0.2956], ["O", 0.9216, 0.3938, 0.9099], ["O", 0.6485, 0.3454, 0.7103]]}, "run_times": ["r²SCAN and HSE06 on the channel's crystal in our DFT code (8 atoms): 279 s on 16 vCPUs (AMD EPYC).", "melt, quench and vibrations of the glass with PET-MAD, 6 runs (97 atoms): 2,466 to 2,612 s each on 4 vCPUs (AMD EPYC).", "r²SCAN relaxation of the glass in our DFT code, 6 runs (97 atoms): 261 to 1,078 s each on 16 vCPUs (AMD EPYC, Intel Xeon).", "levels of the glass in our DFT code, once with HSE06 and twice with dielectric-dependent PBE0, 6 runs (97 atoms): 232 to 570 s each on 16 vCPUs (AMD EPYC, Intel Xeon).", "melt and quench of the insulator on the channel with PET-MAD, 10 runs (230 atoms): 628 to 1,775 s each on 16 vCPUs (AMD EPYC, Intel Xeon).", "r²SCAN relaxation of the stack in our DFT code, 10 runs (230 atoms): 394 to 1,621 s each on 16 vCPUs (AMD EPYC, Intel Xeon)."]}